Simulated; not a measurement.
{"formula": "Ag5BiF8", "space_group": "I-4m2", "property": "effective masses", "method": {"name": "r²SCAN without spin–orbit coupling or phonons, as the bare bands' conductivity masses, averaged over each edge's carriers at 300 K", "program": "The DFT code and BoltzTraP2 26.3.1", "known_error": "We have no test on bands as narrow as its holes', whose masses depend strongly on the functional, and whose real carriers often hop as small polarons, while in our tests the electrons' masses of 12 semiconductors were 8% off HSE06's."}, "notes": ["A carrier's mass is the harmonic mean over directions.", "The distance to the next band is the least at one k-point, among the states within 0.1 eV of the edge.", "Spin–orbit coupling on its heavy atoms can change the masses markedly.", "Coordinates of k are in the reciprocal axes of the conventional cell.", "The remaining notes are on the crystal's structure and ground state.", "r²SCAN puts Cu's and Ag's filled d levels too high, so such a compound's gap is typically 1 to 2 eV too narrow, and can close."], "caution": "Some of these results are doubtful; see the notes after them.", "structure": {"cell": {"a": 7.478, "c": 7.419}, "sites": [["Ag", "2a", 0, 0, 0], ["Ag", "8i", 0.249, 0, 0.328], ["Bi", "2c", 0, 0.5, 0.25], ["F", "8i", 0.2051, 0, 0.6539], ["F", "8i", 0.3168, 0, 0.0143]], "relaxed_in": "r²SCAN", "starting_structure": "a calculated one from the Alexandria database"}, "values": {"electron_mass_mₑ": 1.5, "electron_masses_by_direction_mₑ": {"in the ab plane": 1.2, "along c": 3.8}, "electron_density_of_states_mass_mₑ": 2.3, "effective_density_of_conduction_states_at_300_K_per_cm3": 8.6e+19, "conduction_bottom_at": "Γ", "distance_to_the_next_conduction_band_eV": 2.91, "hole_mass_mₑ": 8.9, "hole_masses_by_direction_mₑ": {"in the ab plane": 9.4, "along c": 8.0}, "hole_density_of_states_mass_mₑ": 15, "effective_density_of_valence_states_at_300_K_per_cm3": 1.5e+21, "valence_top_at": "zone-boundary point k = (1, 0, 0)", "distance_to_the_next_valence_band_eV": 0.14}, "ground_state": {"method": "r²SCAN", "program": "dft", "energy_above_hull_meV_per_atom": 7, "magnetic_order": "none"}, "notes_on_the_results": {"notes": ["HSE06 puts the conduction bottom near k = (0, 0, 0.17), so the electrons' masses may differ from these.", "With spin–orbit coupling the conduction bottom is at a point near k = (0, 0, 0.17), so the electrons' masses may differ from these.", "The remaining notes are on the crystal's structure and ground state.", "Another structure of this formula, one built by analogy with a form of TlAg₅F₈, in space group I-4, lies 6 meV per atom below the crystal."]}, "run_times": {"this_property": ["r²SCAN single point with band energies, 2 runs (14 atoms, 45 k-points): 9 s (bands at 2 k-points) and 17 s (bands at 36 k-points) on 4 vCPUs (AMD EPYC).", "r²SCAN single point with band energies, 4 runs (14 atoms, 45 k-points): from 15 s (bands at 108 k-points) to 38 s (bands at 320 k-points) on 16 vCPUs (AMD EPYC), summing to 1.8 min.", "BoltzTraP2, band interpolation and Boltzmann transport (14 atoms, 6 bands, 303 irreducible k-points): 5 s on 4 vCPUs (Intel Xeon).", "Together these used 30 vCPU-minutes."]}}